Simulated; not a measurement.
{"what": "The least recoil energy that knocks AlBr₂ off a surface, as in sputtering and in the ion step of plasma atomic layer etching", "surface": "bare Al(111), then modified (added Br: 6 in the cell, or 7.3 per nm²)", "kick": "It's given to the group AlBr₂, led by its Al, along the outward normal. All its atoms get the same velocity, whereas a real collision usually hits one. Of a recoil of the Al alone, only 14% would be the motion of the group as a whole, so its threshold could be quite different.", "series": "Other records change the material, its ending, the modifier, its coverage, the kicked atoms or the angle.", "method": "Born–Oppenheimer molecular dynamics in plane-wave PAW DFT, with r²SCAN in VASP, a cutoff of 400 eV and no dipole correction. It has a shifted 2×2 mesh, Gaussian smearing of 0.2 eV, whose free energy it follows, and the PAW files Al and Br.", "search": "The kicked atoms are given one common velocity, and the rest start still, at 0 K. Velocity Verlet moves them on VASP's forces, with no thermostat and a time step that keeps each move under about 0.1 Å. As bonds stretch, the electrons are solved again from spin-polarised starts, and a lower state is taken. A trial near the threshold then goes back to about where that state became the lower. The energy that it still gains is added to the outward motion of the kicked atoms and their ligands. A trial ends once the leading atom has turned back, or has come clear, with whatever it carries, by 2.5 Å more than the covalent radii's sum and at least 4 Å, or by 0.8 Å less once it's over the whole slab and pulled by under 0.2 eV/Å. One that does neither in 1.6 ps or 700 steps, or that nears the slab's next image, counts as not leaving. One that is clear counts as leaving if it has energy to spare. That is its kinetic energy along the normal, less the binding that remains and the numerical drift of the total energy, of which a hot molecule, or one with atoms that weren't kicked, is charged only its rise's share. The binding comes from the slab and the fragment calculated apart, each neutral and as it stands. Kicks are tried until one that takes it off and one that doesn't lie within 6%. That assumes that a stronger kick never does less, which can fail where the atom runs into others or can take them with it. Where that seemed likely, a weaker kick was tried too.", "limits": "This is one site and one direction, and counts only the first flight. What leaves is taken to be neutral, and the electrons stay in their lowest state that was found. Their total spin is free to change, which a real flight may be too quick for, and would then cost more. There are no vibrations, which would spread the threshold, and no spin–orbit coupling, which would lower it for a heavy open-shell atom. It isn't the ion energy at which sputtering begins, since an ion passes on only part of its energy, and that has to be turned outwards.", "check_against_measurements": "Three thresholds in r²SCAN were checked against electron-beam damage. A threshold's largest part is the energy to free an atom, which was checked by 24 elements' cohesive energies, without zero-point or spin–orbit terms. In r²SCAN those are a mean of 0.36 eV (6%) off, and the differences between elements 0.51 eV (25%), of which 94% have the right sign. The three thresholds meet the marks that were set beforehand, but those differences miss theirs, of 20%, so a comparison between elemental solids is rough. Al's own cohesive energy is 3.61 eV, 6.5% over the measured one (Kittel, 2005). Its bonds to other elements weren't checked.", "slab": "Al₆₀Br₆, over 83 Å². The slab was cut from the bulk crystal, with 5 atomic layers. The lowest 2 are held at the bulk's places. The modified layer is the lowest, in r²SCAN+rVV10 in our DFT code, of those that learned potentials proposed after 9,575 trial structures. A plasma leaves a layer that is less ordered, and often thicker. Its lattice is r²SCAN+rVV10's, from our DFT code. Its free atoms were relaxed in r²SCAN in VASP, to a largest force of 0.04 eV/Å.", "threshold_in_r²SCAN": {"eV": 3.35, "between_eV": [3.255, 3.434], "found": "where the spare energy vanishes, by interpolation", "the_Al_leaves_just_above_it_as": "AlBr₃"}, "doubts": ["Some of these results are doubtful; see the notes after them."], "the_kicked_atoms": {"about": "In r²SCAN, before the kick. Bonds are judged by distance, up to 1.25 times the covalent radii's sum, but none is counted between a compound's cations, and only one for an H on a non-metal. Bader's charges scatter by about 0.1 e between like atoms.", "kicked_mass_Da": 186.8, "depth_of_the_Al_under_the_highest_atom_Å": 1.27, "bonds_to_the_rest_Å": {"Al–Br": [2.37, 2.4]}, "bonds_within_the_group_Å": {"Al–Br": [2.26, 2.26]}, "Bader_charges_e": {"the_kicked_Al": 2.27, "the_whole_group": 0.75, "mean_of_the_atoms_that_hold_it": {"Br": -0.8}}}, "frozen_removal_energy": {"about": "The energy to take the kicked atoms far away with every atom frozen, theirs and the slab's, as single points on the r²SCAN structure. The slab and the free atoms are each neutral, and each the lowest that a few starting spins led to. The other methods start from r²SCAN's electronic states, and only rVV10 has long-range dispersion. Nothing relaxes, so it's more than a desorption energy.", "eV": {"r²SCAN": 3.16, "r²SCAN+rVV10": 3.39, "PBEsol": 3.19, "RPBE": 2.49}, "the_methods": "agree that it costs energy", "spread_eV": 0.9, "spread_%_of_r²SCAN's": 28.4, "moments_in_r²SCAN_μB": {"free AlBr₂": 1, "the slab that is left": 0.0}}, "trials_in_r²SCAN": [{"kick_eV": 3.255, "outcome": "AlBr₃ comes clear, but would fall back", "after_fs": 452, "steps_calculated": 118, "highest_rise_of_the_group's_centre_Å": 1.87, "kinetic_energy_along_the_normal_eV": 0.05, "binding_that_remains_eV": 0.08, "spare_eV": -0.02, "drift_of_the_total_energy_%_of_the_kick": -0.1}, {"kick_eV": 3.434, "outcome": "AlBr₃ leaves", "after_fs": 433, "steps_calculated": 113, "highest_rise_of_the_group's_centre_Å": 1.92, "kinetic_energy_along_the_normal_eV": 0.09, "binding_that_remains_eV": 0.08, "spare_eV": 0.02, "drift_of_the_total_energy_%_of_the_kick": -0.2}, {"kick_eV": 3.623, "outcome": "AlBr₃ leaves", "after_fs": 421, "steps_calculated": 110, "highest_rise_of_the_group's_centre_Å": 1.98, "kinetic_energy_along_the_normal_eV": 0.13, "binding_that_remains_eV": 0.07, "spare_eV": 0.06, "drift_of_the_total_energy_%_of_the_kick": -0.6}, {"kick_eV": 3.891, "outcome": "AlBr₃ leaves", "after_fs": 405, "steps_calculated": 106, "highest_rise_of_the_group's_centre_Å": 2.07, "kinetic_energy_along_the_normal_eV": 0.18, "binding_that_remains_eV": 0.07, "spare_eV": 0.11, "drift_of_the_total_energy_%_of_the_kick": 0.0}, {"kick_eV": 4.105, "outcome": "AlBr₃ leaves", "after_fs": 374, "steps_calculated": 98, "highest_rise_of_the_group's_centre_Å": 2.19, "kinetic_energy_along_the_normal_eV": 0.24, "binding_that_remains_eV": 0.09, "spare_eV": 0.15, "drift_of_the_total_energy_%_of_the_kick": 0.0}, {"kick_eV": 4.38, "outcome": "AlBr₃ leaves", "after_fs": 272, "steps_calculated": 72, "highest_rise_of_the_group's_centre_Å": 2.32, "kinetic_energy_along_the_normal_eV": 0.4, "binding_that_remains_eV": 0.08, "spare_eV": 0.32, "drift_of_the_total_energy_%_of_the_kick": -0.1}, {"kick_eV": 4.725, "outcome": "AlBr₃ leaves", "after_fs": 248, "steps_calculated": 66, "highest_rise_of_the_group's_centre_Å": 2.51, "kinetic_energy_along_the_normal_eV": 0.73, "binding_that_remains_eV": 0.12, "spare_eV": 0.62, "drift_of_the_total_energy_%_of_the_kick": -0.2}], "the_slowest_flight_that_left": {"about": "In r²SCAN, after the kick of 3.434 eV. The rise, the kinetic energy and the pull are along the normal, for the centre of mass of the kicked atoms with any ligands that hung on them, less any that have broken away. Their moment is that within the PAW spheres, which hold only part of it.", "columns": ["fs", "rise_Å", "kinetic_energy_eV", "the_cell's_potential_energy_eV", "pull_back_eV_per_Å", "moment_μB"], "rows": [[31.23, 0.56, 2.7, 0.57, 2.12, 0.0], [62.4, 1.03, 1.61, 1.18, 2.52, 0.0], [113.05, 1.51, 0.41, 1.77, 2.09, 0.0]], "hardest_pull_eV_per_Å": 2.54, "at_a_rise_of_Å": 1.29, "as_AlBr₃_comes_clear": {"angle_from_the_normal_deg": 11, "kinetic_energy_of_its_sideways_motion_eV": 0.0, "kinetic_energy_of_its_rotation_and_vibration_eV": 0.47, "kinetic_energy_of_the_slab_eV": 1.2, "largest_move_of_an_atom_of_the_slab_Å": 1.3}}, "tests_of_the_method": {"The frozen removal energy in r²SCAN on a shifted 4×4 mesh": {"eV": 3.16, "difference_eV": 0.0, "difference_%": -0.1}, "The whole search in PBEsol, on the slab relaxed in it at the same lattice": {"eV": 3.61, "difference_eV": 0.26, "difference_%": 7.9, "between_eV": [3.435, 3.624]}, "The whole search in RPBE, on the slab relaxed in it at the same lattice": {"eV": 1.36, "difference_eV": -1.99, "difference_%": -59.5, "between_eV": [1.358, 1.433]}}, "structure": {"about": "In Å, with atoms counted from 0.", "cell": [[9.77, 0.0, 0.0], [-4.885, 8.461, 0.0], [0.0, 0.0, 28.8]], "symbols": ["Al", "Al", "Al", "Al", "Al", "Al", "Al", "Al", "Al", "Al", "Al", "Al", "Al", "Al", "Al", "Al", "Al", "Al", "Al", "Al", "Al", "Al", "Al", "Al", "Al", "Al", "Al", "Al", "Al", "Al", "Al", "Al", "Al", "Al", "Al", "Al", "Al", "Al", "Al", "Al", "Al", "Al", "Al", "Al", "Al", "Al", "Al", "Al", "Al", "Al", "Al", "Al", "Al", "Al", "Al", "Al", "Al", "Al", "Al", "Al", "Br", "Br", "Br", "Br", "Br", "Br"], "positions": [[-1.628, 2.82, 2.0], [-1.628, 5.64, 2.0], [-4.071, 7.051, 2.0], [0.814, 1.41, 2.0], [0.814, 4.23, 2.0], [3.256, 0.0, 2.0], [3.256, 2.82, 2.0], [3.256, 5.64, 2.0], [0.814, 7.051, 2.0], [5.699, 1.41, 2.0], [5.699, 4.23, 2.0], [8.141, 0.0, 2.0], [-0.814, 1.41, 4.303], [-0.814, 4.23, 4.303], [-3.256, 5.64, 4.303], [1.628, 0.0, 4.303], [1.628, 2.82, 4.303], [-0.814, 7.051, 4.303], [4.071, 1.41, 4.303], [4.071, 4.23, 4.303], [1.628, 5.64, 4.303], [6.513, 0.0, 4.303], [6.513, 2.82, 4.303], [4.071, 7.051, 4.303], [0.008, -0.015, 6.674], [0.004, 2.787, 6.657], [-2.448, 4.224, 6.675], [-2.446, 7.056, 6.711], [2.436, 1.396, 6.705], [-0.015, 5.642, 6.672], [4.867, -0.01, 6.687], [4.875, 2.8, 6.665], [2.444, 4.202, 6.685], [2.412, 7.033, 6.652], [7.307, 1.39, 6.68], [4.89, 5.634, 6.656], [-4.1, 7.05, 9.043], [0.836, 1.411, 9.147], [-1.633, 2.79, 9.013], [-1.638, 5.635, 9.007], [3.246, 0.002, 9.167], [0.804, 4.232, 8.994], [0.786, 7.089, 9.099], [5.656, 1.387, 9.08], [3.257, 2.781, 9.093], [3.265, 5.644, 8.988], [8.165, -0.008, 9.034], [5.689, 4.202, 8.971], [-5.701, 7.078, 11.568], [1.58, -0.069, 11.431], [-0.798, 4.235, 11.325], [-0.853, 6.958, 11.429], [1.694, 8.519, 11.365], [1.628, 2.936, 11.389], [1.661, 5.634, 11.287], [8.934, 1.443, 11.528], [4.095, 4.273, 11.287], [6.515, 5.627, 11.331], [3.916, 8.489, 15.703], [6.505, 2.854, 11.294], [2.28, 1.549, 13.31], [2.069, 8.23, 16.972], [0.311, 8.094, 13.397], [5.917, 8.688, 16.729], [-5.719, 6.6, 14.236], [-6.2, 10.342, 14.263]], "held_atoms": [0, 1, 2, 3, 4, 5, 6, 7, 8, 9, 10, 11, 12, 13, 14, 15, 16, 17, 18, 19, 20, 21, 22, 23], "kicked_atoms": [58, 61, 63], "direction_of_the_kick": [0, 0, 1], "moves_of_over_0.2_Å_by_the_end_of_the_trial_at_3.434_eV": {"Al 42": [0.08, 0.01, 0.19], "Al 45": [0.06, 0.0, 0.2], "Al 48": [0.11, -0.35, 1.24], "Al 49": [-0.22, -0.12, 0.27], "Al 52": [0.25, -0.21, 0.25], "Al 54": [0.19, -0.03, 0.24], "Al 56": [0.06, -0.18, 0.18], "Al 58": [-0.21, 0.66, 2.55], "Br 60": [-0.35, 0.07, 0.36], "Br 61": [0.13, -0.68, 1.61], "Br 62": [-0.06, 0.18, 0.13], "Br 63": [-0.25, -0.51, 1.92], "Br 64": [0.22, 0.12, 0.75], "Br 65": [-0.14, 1.01, 4.07]}}, "notes_on_the_results": {"doubts": ["The spare energy rises by only 0.04 eV between the two deciding kicks, so an error of 0.05 eV in it would move the threshold by about 7%."]}, "run_times": ["r²SCAN relaxation in VASP (66 atoms): 1,078 s on 32 vCPUs (Intel Xeon).", "single point in VASP (r²SCAN), 11 runs (62 to 66 atoms): 176 to 976 s each on 32 vCPUs (AMD EPYC, Intel Xeon).", "single points of a free atom or molecule in VASP, in several spin states (r²SCAN), 8 runs (3 to 4 atoms): 56 to 110 s each on 16 vCPUs (AMD EPYC, Intel Xeon).", "a leg of a r²SCAN trajectory in VASP, 13 runs (66 atoms): 333 to 7,832 s each on 32 vCPUs (AMD EPYC, Intel Xeon).", "PBEsol relaxation in VASP (66 atoms): 525 s on 32 vCPUs (AMD EPYC).", "a leg of a PBEsol trajectory in VASP, 2 runs (66 atoms): 3,329 to 6,220 s each on 32 vCPUs (AMD EPYC).", "single point in VASP (PBEsol), 2 runs (62 atoms): 115 to 237 s each on 32 vCPUs (AMD EPYC).", "single points of a free atom or molecule in VASP, in several spin states (PBEsol), 2 runs (4 atoms): 33 to 40 s each on 16 vCPUs (AMD EPYC, Intel Xeon).", "RPBE relaxation in VASP (66 atoms): 602 s on 32 vCPUs (Intel Xeon).", "a leg of a RPBE trajectory in VASP, 10 runs (66 atoms): 1,409 to 2,446 s each on 32 vCPUs (AMD EPYC).", "single point in VASP (RPBE), 10 runs (62 atoms): 178 to 441 s each on 32 vCPUs (AMD EPYC, Intel Xeon).", "single points of a free atom or molecule in VASP, in several spin states (RPBE), 10 runs (4 atoms): 32 to 65 s each on 16 vCPUs (AMD EPYC, Intel Xeon).", "single points in VASP (r²SCAN, r²SCAN+rVV10, PBEsol, RPBE), 2 runs (63 to 66 atoms): 269 to 316 s each on 32 vCPUs (AMD EPYC).", "single points of a free atom or molecule in VASP, in several spin states (r²SCAN, r²SCAN+rVV10, PBEsol, RPBE) (3 atoms): 80 s on 16 vCPUs (AMD EPYC).", "r²SCAN single point in VASP, with Bader's charges by critic2 (66 atoms): 223 s on 32 vCPUs (Intel Xeon)."]}